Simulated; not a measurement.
{"formula": "ZnInGaO4", "crystal": "ordered InGaZnO4", "space_group": "R3m", "property": "how much a point defect lowers the lattice thermal conductivity", "of": {"defect": "Zr on In's site", "site": "3a (0, 0, 0.2153)", "charge": 1, "unpaired_electrons": 0, "guest's_distance_from_that_site_in_r²SCAN_Å": 0.21, "masses_amu": {"Zr": 91.2, "In": 114.8}, "1e20_per_cm3_as_percent_of_the_atoms": 0.12}, "series": ["Defects on In's site in ordered InGaZnO4, at a charge of +1, as scatterers of heat", "Zr on In's site in ordered InGaZnO4, at each charge, as a scatterer of heat", "Zr on In's site in different crystals, at a charge of +1, as a scatterer of heat"], "method": {"programs": "VASP 6.6.1 for the forces, phono3py 4.13 for three-phonon scattering and the Boltzmann equation, FourPhonon 1.3 for four-phonon scattering, and our own scripts for the sum over the three lowest branches, isotope scattering (by Tamura's formula), relaxations, force constants and T-matrix", "steps": ["The defect's spin and starting structure were taken from a separate search of ours in VASP, among several structures. By that search's energies in r²SCAN, set against HSE06's band edges, this is its stable charge for Fermi levels from 0 to 3 eV above the valence-band top, in a gap of 3.03 eV.", "It was relaxed in r²SCAN in supercells of 63 and 175 sites, and from r²SCAN's structure in HSE06 and in PBEsol in 63, each at that method's own lattice constants, in a uniform background charge. Its distances and stretching constants are given for the large supercell in r²SCAN, and for the small one in the other two.", "In each of those, force constants were calculated for the guest and its first neighbours, and for any far-moved or spin-bearing atoms and their neighbours, by moves of ±0.02 Å, with symmetry used for equivalent atoms. In r²SCAN's small supercell that was done for the nearest 14 atoms, out to about the second neighbours, and every method takes the outer ones' part from there. HSE06 and PBEsol take the change from the small supercell to the large one from r²SCAN. Further out, to about 9 Å, the change in the force constants comes from the defect's strain and the pure crystal's third-order constants.", "Each phonon's rate of scattering is the T-matrix's, which holds to all orders for one defect in an endless crystal (after Mingo and others, 2010). It's averaged over the defect's orientations, multiplied by the concentration, and added to the phonon's other rates. A rate that is given for a frequency is a weighted mean over the phonons within about 12% of it, each scaled to it as the fourth power (or within about 20% and as the square, for the pure crystal's). So near a sharp resonance it can be far from the rate at that very frequency. Mass and bonds interfere, so their separate parts don't add up to the whole. A resonance here is a frequency at which one scattering channel's phase shift rises through an odd multiple of π/2, where that channel scatters as strongly as it can. It may be sharp or very broad, and is counted only if the shift goes on by at least 0.1π before it falls back. The shifts are found with the crystal's spectrum smoothed over about 0.2% of its highest frequency, so a resonance that needs a sharper feature of that spectrum, such as a flat band's edge, isn't counted. In 200 tests on coarser grids of frequencies and wavevectors, 96% gave the same result within 3%. In the others the lowest resonance moved by up to 60%, or was found on only one grid.", "The pure crystal was relaxed in each method, at 0 K and with no thermal expansion. HSE06's was relaxed in r²SCAN with the hybrid's change in the forces and stress added, as found in a supercell of 63 atoms.", "Its harmonic force constants come from moving each atom by ±0.02 Å, in r²SCAN in a supercell of 224 atoms. HSE06's and PBEsol's are those, plus the method's own difference from r²SCAN in 63 atoms. Each supercell has one k-point, away from Γ, and a cutoff of 420 eV. The dipoles' long-range part has VASP's Born charges in PBEsol, and the electronic permittivity in r²SCAN from our DFT code. It's multiplied by 1.07 in HSE06 and 0.89 in PBEsol, as fitted to their distant force constants.", "Its third- and fourth-order constants were fitted to the forces in small, randomly shaken supercells, in r²SCAN and in PBEsol. HSE06 has no fit of its own. It takes r²SCAN's, with the third order multiplied by 0.97, the ratio of the two methods' cubic forces in one shaken supercell.", "The conductivity is the lattice's alone, with three-phonon, four-phonon and natural isotope scattering, and is a mean over directions unless one is named. Relaxation times were summed over a mesh of 4,761 wavevectors, except in the three lowest branches, which our own script summed over 6,000 distinct ones that crowd towards Γ. There the three- and four-phonon rates are interpolated, with the three-phonon ones near Γ calculated on meshes two and four times as fine. For longer waves than were calculated, both are taken to fall as the square of the frequency. What the full solution of the Boltzmann equation adds to the relaxation times' result was taken from a mesh of 729 wavevectors, and the tunnelling between branches was added."], "known_error": "This method missed our pass mark against measurements at 300 K. For 11 impurities that give few free carriers, r²SCAN's added thermal resistivity is typically off by a factor of 1.6, either way, where the mark was 1.5. The worst three are off by 2.5 to 3, and the conductivity itself typically by 22%. Of 21 pairs of their samples that differ clearly, 15 are in the right order. A twelfth impurity gave no result. No oxide is in that check. It's much worse for dopants that give free carriers. For five in Si, 3C-SiC and GaN, the measured added resistivity is typically four times r²SCAN's, and can be far more, probably because the carriers' own scattering is left out. So these values aren't those of a crystal with that many free carriers. The change in the force constants is cut off beyond the nearest atoms, in every method alike. Against r²SCAN's own forces for a frozen sound wave, on ten dopants, that put the bonds' part of the scattering off by about 10% in the middle of the acoustic band, and by a typical factor of 1.5 (2.7 at worst) at the lowest frequencies tested, either way. Against published calculations of 12 defects, r²SCAN's added resistivity is within 40% for nine. For three shallow dopants it's about two to four times smaller than theirs, which we haven't explained."}, "results": {"r²SCAN": {"mean_conductivity_at_300_K_without_free_carriers_W_per_m_K": {"pure": 24.6, "1e17 per cm³": 24.6, "1e18 per cm³": 24.6, "1e19 per cm³": 24.5, "1e20 per cm³": 23.4, "1e21 per cm³": 18.4}, "defects_per_cm3_that_lower_it_by": {"a tenth": 2.4e+20, "half": "over 1e21"}, "with_1e20_defects_per_cm3": {"fall_at_300_K_percent": 5.0, "added_thermal_resistivity_at_300_K_m_K_per_kW": 2.1, "conductivity_at_300_K_with_part_of_the_scattering_W_per_m_K": {"the change of mass alone": 24.4, "the change of the bonds alone": 23.4}, "other_conductivities_W_per_m_K": {"across c, at 300 K": {"pure": 27.8, "with_defects": 26.3}, "along c, at 300 K": {"pure": 18.2, "with_defects": 17.6}, "at 200 K": {"pure": 43.5, "with_defects": 40.0}, "at 400 K": {"pure": 17.2, "with_defects": 16.6}, "at 600 K": {"pure": 10.6, "with_defects": 10.4}, "with boundaries that limit free paths to 20 nm, at 300 K": {"pure": 5.76, "with_defects": 5.48}, "with boundaries that limit free paths to 100 nm, at 300 K": {"pure": 10.4, "with_defects": 9.73}, "with boundaries that limit free paths to 1000 nm, at 300 K": {"pure": 17.0, "with_defects": 15.9}}, "below_which_half_of_the_heat_is_carried_by_relaxation_times_at_300_K": {"frequency_THz": {"pure": 1.7}, "free_path_nm": {"pure": 180}}, "mean_scattering_rates_of_phonons_at_300_K_per_ns": {"0.5 THz": {"by_the_defects": 0.004, "by_their_mass_alone": 0.00067, "by_their_bonds_alone": 0.0032, "in_the_pure_crystal": 1.8}, "1 THz": {"by_the_defects": 0.063, "by_their_mass_alone": 0.011, "by_their_bonds_alone": 0.05, "in_the_pure_crystal": 8.0}, "1.5 THz": {"by_the_defects": 0.34, "by_their_mass_alone": 0.058, "by_their_bonds_alone": 0.28, "in_the_pure_crystal": 21}, "2 THz": {"by_the_defects": 1.6, "by_their_mass_alone": 0.16, "by_their_bonds_alone": 7.1, "in_the_pure_crystal": 37}, "4 THz": {"by_the_defects": 24, "by_their_mass_alone": 4.0, "by_their_bonds_alone": 35, "in_the_pure_crystal": 170}}}, "lowest_resonance": {"frequency_THz": 2.3}, "the_guest's_neighbours": [{"to": "3 O", "distance_Å": 2.11, "stretching_constant_eV_per_Å2": 5.9}, {"to": "3 O", "distance_Å": 2.18, "stretching_constant_eV_per_Å2": 2.6}, {"to": "1 O", "distance_Å": 2.6, "stretching_constant_eV_per_Å2": -2.2}], "In's_neighbours_in_the_pure_crystal": [{"to": "6 O", "distance_Å": 2.19, "stretching_constant_eV_per_Å2": 4.3}], "principal_stiffnesses_against_moving_that_atom_alone_eV_per_Å2": {"Zr": [11.2, 22.1, 22.1], "In in the pure crystal": [10.3, 19.5, 19.5]}}, "HSE06": {"mean_conductivity_at_300_K_without_free_carriers_W_per_m_K": {"pure": 25.5, "1e17 per cm³": 25.5, "1e18 per cm³": 25.4, "1e19 per cm³": 25.2, "1e20 per cm³": 23.4, "1e21 per cm³": 17.3}, "defects_per_cm3_that_lower_it_by": {"a tenth": 1.4e+20, "half": "over 1e21"}, "with_1e20_defects_per_cm3": {"fall_at_300_K_percent": 8.0, "added_thermal_resistivity_at_300_K_m_K_per_kW": 3.4, "conductivity_at_300_K_with_part_of_the_scattering_W_per_m_K": {"the change of mass alone": 25.3, "the change of the bonds alone": 23.5}, "other_conductivities_W_per_m_K": {"across c, at 300 K": {"pure": 28.7, "with_defects": 26.4}, "along c, at 300 K": {"pure": 19.1, "with_defects": 17.5}, "at 200 K": {"pure": 44.8, "with_defects": 39.3}, "at 400 K": {"pure": 17.8, "with_defects": 16.7}, "at 600 K": {"pure": 11.0, "with_defects": 10.6}, "with boundaries that limit free paths to 20 nm, at 300 K": {"pure": 5.88, "with_defects": 5.56}, "with boundaries that limit free paths to 100 nm, at 300 K": {"pure": 10.7, "with_defects": 9.81}, "with boundaries that limit free paths to 1000 nm, at 300 K": {"pure": 17.4, "with_defects": 15.7}}, "below_which_half_of_the_heat_is_carried_by_relaxation_times_at_300_K": {"frequency_THz": {"pure": 1.7}, "free_path_nm": {"pure": 180}}, "mean_scattering_rates_of_phonons_at_300_K_per_ns": {"0.5 THz": {"by_the_defects": 0.0092, "by_their_mass_alone": 0.00063, "by_their_bonds_alone": 0.0087, "in_the_pure_crystal": 1.7}, "1 THz": {"by_the_defects": 0.17, "by_their_mass_alone": 0.01, "by_their_bonds_alone": 0.18, "in_the_pure_crystal": 8.2}, "1.5 THz": {"by_the_defects": 3.0, "by_their_mass_alone": 0.056, "by_their_bonds_alone": 23, "in_the_pure_crystal": 20}, "2 THz": {"by_the_defects": 4.8, "by_their_mass_alone": 0.16, "by_their_bonds_alone": 2.7, "in_the_pure_crystal": 35}, "4 THz": {"by_the_defects": 28, "by_their_mass_alone": 3.7, "by_their_bonds_alone": 39, "in_the_pure_crystal": 170}}}, "lowest_resonance": {"frequency_THz": 1.7}, "the_guest's_neighbours": [{"to": "3 O", "distance_Å": 2.11, "stretching_constant_eV_per_Å2": 5.4}, {"to": "3 O", "distance_Å": 2.16, "stretching_constant_eV_per_Å2": 2.8}], "In's_neighbours_in_the_pure_crystal": [{"to": "6 O", "distance_Å": 2.19, "stretching_constant_eV_per_Å2": 4.1}], "principal_stiffnesses_against_moving_that_atom_alone_eV_per_Å2": {"Zr": [10.7, 22.2, 22.2], "In in the pure crystal": [10.3, 19.5, 19.5]}}, "PBEsol": {"mean_conductivity_at_300_K_without_free_carriers_W_per_m_K": {"pure": 23.3, "1e17 per cm³": 23.3, "1e18 per cm³": 23.3, "1e19 per cm³": 23.2, "1e20 per cm³": 22.2, "1e21 per cm³": 17.7}, "defects_per_cm3_that_lower_it_by": {"a tenth": 2.6e+20, "half": "over 1e21"}, "with_1e20_defects_per_cm3": {"fall_at_300_K_percent": 4.7, "added_thermal_resistivity_at_300_K_m_K_per_kW": 2.1, "conductivity_at_300_K_with_part_of_the_scattering_W_per_m_K": {"the change of mass alone": 23.1, "the change of the bonds alone": 22.3}, "other_conductivities_W_per_m_K": {"across c, at 300 K": {"pure": 26.2, "with_defects": 24.9}, "along c, at 300 K": {"pure": 17.5, "with_defects": 16.9}, "at 200 K": {"pure": 41.0, "with_defects": 37.9}, "at 400 K": {"pure": 16.3, "with_defects": 15.7}, "at 600 K": {"pure": 10.2, "with_defects": 9.96}, "with boundaries that limit free paths to 20 nm, at 300 K": {"pure": 5.48, "with_defects": 5.21}, "with boundaries that limit free paths to 100 nm, at 300 K": {"pure": 9.81, "with_defects": 9.21}, "with boundaries that limit free paths to 1000 nm, at 300 K": {"pure": 16.0, "with_defects": 15.1}}, "below_which_half_of_the_heat_is_carried_by_relaxation_times_at_300_K": {"frequency_THz": {"pure": 1.6}, "free_path_nm": {"pure": 190}}, "mean_scattering_rates_of_phonons_at_300_K_per_ns": {"0.5 THz": {"by_the_defects": 0.0039, "by_their_mass_alone": 0.00073, "by_their_bonds_alone": 0.0031, "in_the_pure_crystal": 1.9}, "1 THz": {"by_the_defects": 0.063, "by_their_mass_alone": 0.012, "by_their_bonds_alone": 0.049, "in_the_pure_crystal": 8.4}, "1.5 THz": {"by_the_defects": 0.36, "by_their_mass_alone": 0.063, "by_their_bonds_alone": 0.29, "in_the_pure_crystal": 22}, "2 THz": {"by_the_defects": 1.7, "by_their_mass_alone": 0.18, "by_their_bonds_alone": 1.6, "in_the_pure_crystal": 40}, "4 THz": {"by_the_defects": 30, "by_their_mass_alone": 4.7, "by_their_bonds_alone": 37, "in_the_pure_crystal": 190}}}, "lowest_resonance": "none up to 5.8 THz, below which over 90% of the pure crystal's heat is carried", "the_guest's_neighbours": [{"to": "3 O", "distance_Å": 2.1, "stretching_constant_eV_per_Å2": 6.1}, {"to": "3 O", "distance_Å": 2.19, "stretching_constant_eV_per_Å2": 2.2}, {"to": "1 O", "distance_Å": 2.54, "stretching_constant_eV_per_Å2": -1.8}], "In's_neighbours_in_the_pure_crystal": [{"to": "6 O", "distance_Å": 2.19, "stretching_constant_eV_per_Å2": 4.1}], "principal_stiffnesses_against_moving_that_atom_alone_eV_per_Å2": {"Zr": [11.4, 21.0, 21.0], "In in the pure crystal": [9.7, 18.4, 18.4]}}}, "structure": {"host": {"cell_in_Å": {"r²SCAN": {"a": 3.317, "c": 25.809}, "HSE06": {"a": 3.313, "c": 25.837}, "PBEsol": {"a": 3.317, "c": 25.791}}, "sites_in_r²SCAN": [["Zn", "3a", 0.0, 0.0, -0.0004], ["In", "3a", 0.0, 0.0, 0.2153], ["Ga", "3a", 0.0, 0.0, 0.4313], ["O", "3a", 0.0, 0.0, 0.0973], ["O", "3a", 0.0, 0.0, 0.3548], ["O", "3a", 0.0, 0.0, 0.507], ["O", "3a", 0.0, 0.0, 0.9232]], "starting_structure": "a calculated one from the Materials Project"}, "the_guest's_place_in_r²SCAN_as_fractions_of_the_cell": [0.0, 0.0, 0.207], "nearby_atoms_in_r²SCAN_in_Å_from_the_guest_with_x_along_a_and_y_in_the_plane_of_a_and_b": [["Zr", 0.0, 0.0, 0.0], ["O", -1.67, -0.97, -0.85], ["O", 0.0, 1.93, -0.85], ["O", 1.67, -0.97, -0.85], ["O", -1.56, 0.9, 1.22], ["O", 0.0, -1.8, 1.22], ["O", 1.56, 0.9, 1.22], ["O", 0.0, 0.0, -2.6], ["In", 1.67, -2.9, 0.24], ["In", 1.67, 2.9, 0.24], ["In", -1.67, 2.9, 0.24], ["In", 3.35, 0.0, 0.24], ["In", -3.35, 0.0, 0.24], ["In", -1.67, -2.9, 0.24], ["Ga", -1.68, -0.97, -2.83], ["Ga", 0.0, 1.93, -2.83], ["Ga", 1.68, -0.97, -2.83]]}, "notes": {"on all the methods": ["These values are for this defect alone, spread at random, with no clusters or precipitates. The higher concentrations may be far more than the crystal can dissolve.", "A charged defect comes with free carriers or with other defects that balance its charge, and their own scattering is left out, as is any heat that carriers conduct. For a shallow dopant, the free carriers can scatter more than the dopant does.", "The charge's pull on the ions is included only within the supercell. In 16 tests in r²SCAN, carrying it on to 11 Å by Coulomb's law typically raised the added resistivity by about 10% (from −4 to +21%), so it's probably a little low here, unless other charges screen that pull. The rates at the lowest frequencies typically rose by half, and at most nearly threefold, while some others fell. In 56 more tests it moved the lowest resonance by over 10% in about a tenth, and at most by a factor of two.", "In r²SCAN the defect has less symmetry in the small supercell than in the large one. So where HSE06 and PBEsol split neighbours or stiffnesses that are alike in r²SCAN, that's probably their small supercell's doing.", "Spin–orbit coupling is left out.", "In r²SCAN, the added resistivity at 1e20 per cm³ changes by 0.16% without the finest mesh of wavevectors, by relaxation times, and by 18% if the second neighbours' own force constants come from the strain alone. So the change in the bonds reaches far, and some of it probably lies beyond the atoms that were moved.", "The real material's atoms are disordered, which scatters phonons strongly. This ordered model conducts much better, so a defect lowers its conductivity by a larger share.", "The pure crystal's own force constants and scattering rates were calculated once beforehand, in 1,491 core-hours, which the runs below leave out.", "VASP prints its BRMIX warning once in a charged cell's first, rough run, since that starts from neutral atoms' density. That one is harmless."]}, "run_times": ["r²SCAN relaxation in VASP (63 atoms): 1,247 s on 16 vCPUs (Intel Xeon).", "r²SCAN force constants in VASP, 2 runs (63 atoms): 2,286 to 3,972 s each on 16 vCPUs (AMD EPYC).", "the change in the force constants, and the supercell's stability, 4 runs: 1 to 2 s each on 4 vCPUs (AMD EPYC).", "r²SCAN relaxation in VASP (175 atoms): 3,057 s on 32 vCPUs (AMD EPYC).", "r²SCAN force constants in VASP, 3 runs (175 atoms): 3,061 to 5,022 s each on 32 vCPUs (AMD EPYC).", "the T-matrix, and the Boltzmann equation in phono3py, 3 runs: 182 to 212 s each on 16 vCPUs (Intel Xeon).", "the scattering's phase shifts, for any resonances, 3 runs: 55 to 87 s each on 16 vCPUs (AMD EPYC, Intel Xeon).", "HSE06 relaxation in VASP (63 atoms): 1,333 s on 16 vCPUs (Intel Xeon).", "HSE06 force constants in VASP, 5 runs (63 atoms): 1,908 to 2,644 s each on 16 vCPUs (AMD EPYC, Intel Xeon).", "PBEsol relaxation in VASP (63 atoms): 342 s on 16 vCPUs (AMD EPYC).", "PBEsol force constants in VASP (63 atoms): 1,397 s on 16 vCPUs (AMD EPYC)."]}